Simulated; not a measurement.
{"formula": "Y4Sc2C3S3", "space_group": "C2/c", "property": "Bader charges", "method": {"name": "r²SCAN, with Bader's analysis of the density", "program": "our DFT code", "known_error": "In our tests on over 100 crystals, our DFT code's and VASP's mean charges of an element differed by 0.01 e in the median, and by about 0.3 e at most, in perchlorates, where our DFT code's match a calculation with all the electrons."}, "notes": ["A Bader charge is not an oxidation state: in a salt it's usually smaller, and in an alloy it also counts how the atoms share the space.", "Our own script averages the atoms' charges, and gives any maximum of the density on a bond between two like atoms of a non-metal or metalloid to those atoms."], "caution": "The crystal's structure or ground state is in some doubt; see the notes after the results.", "values": {"mean_charges_e": {"Y": 1.88, "Sc": 1.78, "C": -2.25, "S": -1.44}, "mean_basin_volumes_Å3": {"Y": 14.0, "Sc": 10.5, "C": 20.1, "S": 26.1}}, "structure": {"cell": {"a": 10.874, "b": 6.277, "c": 13.126, "beta": 105.95}, "sites": [["Y", "8f", 0.1188, 0.0842, 0.1061], ["Y", "8f", 0.215, 0.0822, 0.3939], ["Sc", "8f", 0.0496, 0.4181, 0.9029], ["C", "4c", 0.25, 0.25, 0], ["C", "8f", 0.079, 0.2631, 0.5], ["S", "4e", 0, 0.9007, 0.25], ["S", "8f", 0.159, 0.4242, 0.2503]], "relaxed_in": "r²SCAN", "starting_structure": "a calculated one from the Open Quantum Materials Database"}, "ground_state": {"method": "r²SCAN", "program": "our DFT code", "energy_above_hull_meV_per_atom": 51, "magnetic_order": "none"}, "notes_on_the_results": {"notes": ["The remaining notes are on the crystal's structure and ground state.", "In r²SCAN, a gap as narrow as this crystal's is often half the real one, or less."]}, "run_times": {"this_property": ["Our DFT code, r²SCAN single point with Bader charges (24 atoms, 100 k-points): 13 s on 16 vCPUs (AMD EPYC)."]}}